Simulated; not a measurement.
{"material": "amorphous Hf₅₄Zr₄₆ oxynitride with 33% N", "nominal_atomic_percent": {"Hf": 19.88, "N": 20.85, "O": 42.34, "Zr": 16.93}, "how_its_cells_were_made": "The learned potential PET-MAD-S 1.6 cooled 6 melts of about 97 atoms (starting temperature 4300 to 4500 K) at 95 to 300 K/ps, with its pressure corrected to DFT's, to 45% of their starting temperature, and then to 300 K in a few ps. VASP, in r²SCAN+rVV10 without spin, then relaxed each glass's atoms and volume at 0 K. Springs kept the hot anions from pairing. So fast a quench leaves more disorder than a real glass has, and the composition may really crystallise or unmix.", "cell": "Number 5 of 6. One cell's values scatter about the glass's.", "atoms_in_the_cell": {"Hf": 19, "N": 20, "O": 40, "Zr": 16}, "structure": {"method": "A learned potential's quench, last relaxed in r²SCAN+rVV10 by our DFT code.", "cubic_cell_side_angstrom": 10.718, "positions_angstrom": {"Hf": [[10.28, 4.1, 10.17], [6.36, 3.05, 6.22], [8.24, 1.73, 9.83], [2.69, 3.38, 0.04], [3.22, 4.76, 7.87], [5.56, 5.09, 0.02], [0.36, 2.89, 7.31], [5.69, 5.61, 4.11], [10.52, 3.55, 2.4], [0.39, 8.27, 3.97], [1.87, 8.72, 6.89], [3.21, 0.26, 1.58], [5.11, 2.34, 9.14], [8.65, 6.31, 2.02], [9.81, 10.2, 7.28], [7.85, 9.02, 9.72], [9.01, 1.23, 4.8], [6.38, 6.5, 7.26], [8.78, 9.8, 2.16]], "N": [[9.7, 8.34, 9.16], [2.84, 10.23, 5.77], [4.61, 6.93, 0.39], [9.82, 2.55, 8.86], [0.04, 8.8, 6.0], [4.51, 3.28, 7.15], [3.52, 1.53, 10.58], [8.14, 10.68, 8.56], [6.68, 4.99, 5.89], [6.46, 2.83, 10.68], [4.5, 9.71, 2.63], [8.09, 10.33, 5.81], [4.56, 0.48, 8.19], [9.01, 2.86, 0.87], [3.7, 4.39, 1.53], [10.6, 1.14, 6.2], [6.4, 8.6, 8.03], [4.17, 4.15, 9.57], [7.12, 9.28, 3.11], [8.29, 7.01, 6.47]], "O": [[6.41, 6.11, 9.26], [10.51, 2.07, 3.7], [2.11, 1.8, 7.89], [8.29, 2.93, 5.49], [1.45, 4.18, 9.13], [10.16, 5.35, 1.23], [3.76, 4.99, 4.45], [8.43, 10.62, 0.38], [2.0, 9.95, 0.24], [1.7, 6.88, 0.27], [2.55, 7.41, 5.54], [9.8, 8.03, 2.43], [1.2, 7.11, 8.14], [9.3, 5.54, 9.25], [0.91, 10.07, 8.34], [4.25, 6.48, 7.8], [5.53, 9.64, 5.22], [4.76, 1.58, 2.51], [10.1, 10.28, 3.63], [6.87, 5.2, 1.62], [5.8, 3.6, 3.71], [5.53, 7.27, 5.45], [5.54, 1.35, 5.46], [10.53, 6.28, 4.56], [2.62, 2.21, 4.9], [1.8, 4.38, 6.46], [7.62, 6.63, 3.82], [10.0, 4.67, 6.74], [4.67, 7.09, 3.01], [1.91, 7.06, 3.19], [7.71, 1.22, 3.03], [1.92, 9.61, 3.43], [7.77, 7.88, 0.9], [8.8, 4.4, 3.23], [2.15, 1.5, 2.6], [0.89, 3.15, 0.78], [3.0, 8.85, 8.8], [6.88, 2.13, 8.0], [5.74, 9.31, 10.58], [1.54, 4.23, 3.28]], "Zr": [[2.69, 0.24, 9.14], [3.02, 6.36, 1.67], [8.74, 5.14, 5.26], [1.31, 0.65, 4.36], [3.63, 3.19, 3.3], [3.82, 8.71, 4.43], [5.76, 8.33, 1.65], [5.91, 0.3, 3.64], [9.89, 6.68, 7.8], [7.31, 8.44, 5.08], [6.48, 10.58, 7.3], [1.75, 5.52, 4.79], [4.76, 7.97, 9.3], [3.62, 1.4, 6.46], [7.27, 3.06, 1.89], [1.01, 8.34, 9.85]]}}, "density": {"method": "The volume that VASP's r²SCAN+rVV10 gave after the learned potential's quench.", "known_error": "It was 4% from the measured density (root mean square) in 45 oxide glasses and dense films.", "g_per_cm3": 7.78}, "thermal_conductivity": {"method": "Calculated by the harmonic theory of Allen and Feldman, in r²SCAN+rVV10 without spin, by our plane-wave PAW DFT code. That relaxed the cell's atoms again at its volume, to 0.003 eV/Å, and found its force constants by perturbation theory, at 500 eV and Γ. They were interpolated to 4×4×4 wavevectors, with the long-ranged forces of the Born charges. A mode's diffusivity sums its couplings to the others by the heat flux, and we gave that sum's delta function a Gaussian's standard deviation of 1.2 meV, which is four spacings of the lower half of the modes. The modes have Bose–Einstein statistics, and the structure is frozen at every temperature. Anharmonicity, the long free paths of sound waves, any electrons' heat and a film's interfaces are left out.", "known_error": "It usually reads low, and it failed its check on films. For about 55 bulk oxide glasses at room temperature, it gave a median 0.8 of the measured value, and 0.65 to 1.1 for eight in ten. About a quarter of those were measured as diffusivities, which we multiplied by our own heat capacities. For 19 oxide and nitride films the median was 0.8 too, but that range was 0.5 to 1.6, and it predicted the changes between one laboratory's films no better than assuming none. In–Zn and In–Ga–Zn oxides read 0.45 to 0.75, and no oxide of Hf or Zr could be checked. Other temperatures are nearly unchecked, and the cold values can be much lower still, as Si₃N₄'s was at 100 K.", "cautions": ["Some of these results are doubtful; see the notes after them."], "at_300_k_w_per_m_k": 0.849, "along_x_y_and_z_at_300_k_w_per_m_k": [0.818, 0.836, 0.892], "by_temperature_w_per_m_k": {"100 K": 0.41, "150 K": 0.573, "200 K": 0.696, "250 K": 0.785, "300 K": 0.849, "400 K": 0.928, "500 K": 0.973, "600 K": 0.999}, "notes_on_the_results": {"cautions": ["In this cell, some interpolated modes away from Γ are imaginary, and are left out."]}}, "dielectric_response": {"method": "Perturbation theory in r²SCAN+rVV10 by our DFT code, on a shifted 2×2×2 mesh, with the ions' part from the harmonic modes at Γ. One soft mode can dominate that part in a cell.", "known_error": "These weren't themselves checked against measurements. In 356 oxide cells both constants were a median 2% above those of a method in VASP, whose static constant erred by about 25% against measured oxides. That one was 1.6 to 1.8 times too high for five of nine films with much La or Zr, and only 0.4 to 0.6 of the four highest measured constants, those of Nb₂O₅, SrTa₂O₆, LaLuO₃ and a bismuth borate.", "electronic_dielectric_constant": 5.58, "static_dielectric_constant": 28.3, "mean_born_charges_e": {"Hf": 4.9, "N": -3.32, "O": -2.7, "Zr": 5.09}}, "notes_on_the_results": {"remarks": ["2 of the 6 melts showed Bragg peaks at first, and ended amorphous only when cooled again, faster."]}, "run_times": ["r²SCAN+rVV10 relaxation, perturbation theory with a field and Allen–Feldman sums in our DFT code (95 atoms): 739 s on 16 vCPUs (AMD EPYC)."]}